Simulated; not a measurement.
{"material": "amorphous SiO₂/largely crystalline HfO₂ with an oxide layer of 50% Eu and 50% La", "family": "dipole layers between amorphous silica and largely crystalline hafnia", "design": {"dopant": "La", "codopant": "Eu", "share": 50}, "added_cations_1e14_per_cm2": {"Eu": 3.63, "La": 3.63}, "method": "Learned potentials made this structure. NEP89 quenched the two films, and PET-MAD relaxed them, and then, with every mass set to 25 u, melted the middle of the stack at 5000 K, held it at 3200 K for 4.5 ps, cooled it to 1400 K in 9 ps and then to 100 K, and relaxed it. r²SCAN in VASP at 420 eV (PAW, Γ point, dipole correction) then relaxed it for up to 12 steps, towards 0.12 eV/Å. Atoms tagged 0 stayed where the potentials put them, and those tagged 2 moved as one body. A threshold shift is the vacuum step of a blank, which is the same stack with a layer of HfO₂, less this stack's. The learned potential is poor for open 4f shells, so it melted Y in place of Eu, and only the DFT relaxation tells the two apart. There Eu is trivalent, with its 4f electrons held in the core, so their levels are left out of the gap. Our DFT code has no PAW file of Eu, Gd or Yb with 4f in the core, so VASP calculated these cells. The undoped ones are our DFT code's.", "check_against_measurements": "This method missed its check: for six elements, differences between mean shifts were 0.32 V off, where 0.25 was allowed and predicting no change gives 0.44. That supports a large change's direction, and not its size. The other quantities are unchecked. No measured shift was compared for Eu.", "limits": "There is no silicon channel, gate metal or fixed charge, and the layer was put at the interface by hand. The potentials have no explicit long-range electrostatics. PET-MAD's energies favour large dipoles more than r²SCAN's do, so it probably exaggerates differences between layers. The slab's free faces can set its gap. The melt's height is fixed by an assumed volume for each oxide, which the added thickness mostly repeats.", "note": "This is one small glass. Its step scatters from glass to glass by 0.6 to 1.2 V, depending on the layer, so only the mean of many is a prediction. A state's shares are of its weight inside VASP's PAW spheres, and another division would give other shares.", "zero_of_the_shifts": "The blank only adds HfO₂ to HfO₂, which should shift nothing, yet its vacuum step lies 0.26 ± 0.05 V from that of the stack with no layer, for an unknown cause. So the zero of these shifts is unsure by about that much, and those from the blank were mostly more negative than the measured ones.", "threshold_shift_of_all_cells_V": {"mean": -0.536, "standard_error": 0.068, "cells": 127, "mean_from_the_stack_with_no_layer": -0.275}, "r2SCAN": {"vacuum_step_hafnia_less_silica_eV": -1.311, "slab_gap_eV": 4.405, "highest_filled_state_shares": {"O": 0.93, "Si": 0.0, "Hf": 0.01, "Eu": 0.02, "La": 0.04}, "lowest_empty_state_shares": {"O": 0.14, "Si": 0.0, "Hf": 0.86, "Eu": 0.0, "La": 0.0}, "threshold_shift_V": -0.307, "largest_force_left_eV_per_angstrom": 0.237, "dopants": {"Eu": {"effective_coordination_number": 5.89, "oxygen_bond_angstrom": 2.342, "share_of_its_oxygens_on_Si": 0.46, "share_of_its_oxygens_on_Hf": 0.58}, "La": {"effective_coordination_number": 4.65, "oxygen_bond_angstrom": 2.396, "share_of_its_oxygens_on_Si": 0.61, "share_of_its_oxygens_on_Hf": 0.33}}, "Si_O_Si_bridges": 41, "oxygens_on_one_Si": 14, "O_O_bonds": 0}, "structure_from_the_learned_potentials": {"cell_angstrom": [10.5, 10.5, 30.0], "elements": "O O O O O O Si Si O Si Si O Si Si O O O Si O O O O O Si O Si O O O O O O Si O O Si Si Si O Si O O O O Si O O O Si O O Si Si Si O Si O O O Si O Si O O O Si O O O Si O O O Hf O Hf O O Hf O O O O O Hf Hf O O O O O O Hf O Hf O O O O Hf O O O O O O Hf Hf Hf Hf O O Hf O O O Hf Hf O O O Hf O O O Hf Hf Hf O Hf O O O Hf Hf O O Hf O O O O O Hf O O Eu Eu O Eu O Eu La O O La O O La O O O La O", "tags": "01001011010111000000111110000110010111011001010100001110001000111111111121122112221212221211211211112221111212112222212221212222212112111211211111111111111111111111", "positions_angstrom": [[6.141, 8.973, 7.635], [0.098, 3.394, 12.437], [9.391, 1.949, 9.395], [10.166, 5.298, 6.589], [1.102, 7.838, 10.198], [6.963, 2.756, 8.747], [8.359, 3.187, 9.512], [2.952, 10.475, 13.606], [1.742, 6.793, 5.817], [5.576, 7.809, 11.95], [8.683, 5.002, 7.195], [9.07, 0.336, 11.502], [8.982, 3.602, 12.508], [2.057, 8.872, 16.059], [5.403, 3.307, 6.79], [3.148, 7.397, 7.994], [1.824, 9.548, 8.318], [3.17, 6.574, 6.589], [3.683, 3.306, 8.767], [4.172, 9.455, 9.384], [7.156, 7.486, 12.227], [4.337, 6.292, 15.53], [9.34, 6.89, 10.95], [3.82, 2.867, 10.325], [4.92, 6.801, 10.847], [0.199, 6.823, 6.339], [8.494, 9.266, 6.911], [4.538, 7.1, 5.86], [6.724, 8.22, 5.34], [4.387, 1.338, 10.565], [6.901, 6.69, 15.144], [7.877, 6.436, 6.974], [0.592, 8.653, 8.905], [2.336, 2.954, 10.987], [10.077, 9.801, 9.388], [9.038, 0.414, 9.906], [0.445, 6.813, 11.255], [5.556, 6.201, 14.395], [7.638, 0.006, 9.149], [8.049, 6.251, 11.66], [4.347, 0.42, 14.2], [3.407, 5.007, 6.84], [8.854, 4.558, 8.768], [2.547, 4.611, 12.961], [5.357, 8.448, 6.278], [8.636, 5.214, 12.807], [4.016, 9.436, 6.62], [1.635, 0.892, 13.861], [8.147, 7.855, 6.129], [7.968, 3.675, 6.509], [6.979, 1.038, 6.802], [7.304, 10.127, 7.622], [4.201, 10.224, 10.838], [5.496, 5.384, 10.284], [9.26, 2.589, 16.115], [4.506, 4.257, 7.756], [0.11, 7.644, 7.741], [5.345, 5.358, 8.67], [4.843, 7.319, 13.336], [3.329, 9.028, 8.068], [9.567, 7.525, 5.361], [6.842, 2.643, 7.137], [8.229, 3.286, 11.126], [6.78, 1.622, 15.617], [5.396, 9.366, 11.582], [8.291, 1.744, 15.086], [4.82, 4.037, 10.914], [2.448, 9.048, 14.415], [7.074, 5.481, 10.632], [1.514, 4.051, 11.872], [1.002, 5.32, 10.971], [2.981, 10.091, 11.963], [10.374, 3.6, 24.659], [3.323, 9.173, 19.142], [1.845, 7.576, 18.622], [10.372, 10.291, 23.133], [5.122, 9.172, 22.846], [3.492, 5.324, 20.997], [5.158, 6.838, 20.615], [5.121, 6.45, 22.647], [5.123, 3.921, 22.837], [6.87, 3.601, 24.656], [3.183, 2.485, 20.422], [8.622, 9.176, 22.84], [4.929, 1.275, 20.494], [6.872, 5.039, 23.127], [10.374, 6.407, 24.598], [10.37, 1.157, 24.61], [8.361, 2.879, 19.363], [1.621, 9.171, 22.842], [10.396, 5.302, 21.033], [0.928, 2.424, 18.674], [1.621, 7.698, 24.23], [8.399, 7.965, 18.731], [3.665, 4.129, 19.334], [8.623, 3.926, 22.844], [8.609, 0.08, 18.886], [5.18, 5.57, 19.003], [8.7, 5.396, 19.166], [6.929, 9.358, 19.018], [5.13, 1.2, 22.649], [8.622, 6.453, 22.644], [3.369, 8.847, 24.66], [6.83, 0.372, 20.847], [3.311, 7.849, 20.736], [3.395, 9.184, 16.928], [6.959, 4.336, 19.124], [1.622, 2.452, 24.235], [8.626, 6.837, 20.527], [5.121, 7.7, 24.233], [1.702, 10.413, 18.948], [10.431, 7.787, 20.498], [10.374, 5.037, 23.127], [3.372, 6.404, 24.602], [1.626, 6.448, 22.644], [10.37, 8.848, 24.657], [3.372, 10.285, 23.132], [1.698, 5.635, 17.168], [6.871, 6.407, 24.601], [6.872, 8.849, 24.659], [8.623, 1.206, 22.649], [1.484, 1.33, 20.416], [1.624, 3.919, 22.84], [10.4, 4.853, 17.343], [3.373, 3.598, 24.657], [3.373, 5.037, 23.127], [8.621, 7.703, 24.229], [5.124, 2.453, 24.231], [3.374, 1.156, 24.602], [8.764, 1.261, 20.523], [1.618, 1.199, 22.652], [6.839, 5.348, 20.972], [6.888, 7.995, 20.756], [6.872, 10.291, 23.134], [10.251, 3.999, 19.405], [10.361, 0.004, 20.922], [5.465, 2.965, 19.478], [8.622, 2.453, 24.236], [3.364, 10.486, 20.946], [10.376, 2.559, 20.904], [6.876, 1.158, 24.609], [0.748, 9.709, 16.501], [5.6, 4.696, 13.892], [1.622, 6.631, 20.522], [1.8, 4.822, 15.348], [3.327, 4.431, 17.403], [5.103, 0.33, 16.297], [10.345, 9.141, 18.747], [4.956, 0.152, 18.832], [5.801, 6.964, 17.112], [3.335, 1.781, 16.393], [2.423, 6.565, 14.008], [1.042, 1.603, 16.526], [9.079, 0.412, 14.639], [0.749, 7.354, 12.748], [3.826, 3.588, 15.061], [6.448, 9.154, 17.078], [8.346, 2.875, 13.8], [10.331, 9.991, 13.105], [1.675, 4.994, 19.254], [6.923, 4.901, 17.204], [5.11, 8.085, 18.96], [8.606, 4.823, 15.753], [1.603, 7.312, 15.96]]}, "structure_after_r2SCAN": {"cell_angstrom": [10.5, 10.5, 30.0], "elements": "O O O O O O Si Si O Si Si O Si Si O O O Si O O O O O Si O Si O O O O O O Si O O Si Si Si O Si O O O O Si O O O Si O O Si Si Si O Si O O O Si O Si O O O Si O O O Si O O O Hf O Hf O O Hf O O O O O Hf Hf O O O O O O Hf O Hf O O O O Hf O O O O O O Hf Hf Hf Hf O O Hf O O O Hf Hf O O O Hf O O O Hf Hf Hf O Hf O O O Hf Hf O O Hf O O O O O Hf O O Eu Eu O Eu O Eu La O O La O O La O O O La O", "tags": "01001011010111000000111110000110010111011001010100001110001000111111111121122112221212221211211211112221111212112222212221212222212112111211211111111111111111111111", "positions_angstrom": [[6.141, 8.973, 7.635], [0.089, 3.52, 12.53], [9.391, 1.949, 9.395], [10.166, 5.298, 6.589], [1.121, 7.843, 10.188], [6.963, 2.756, 8.747], [8.364, 3.188, 9.511], [2.728, 10.643, 13.447], [1.742, 6.793, 5.817], [5.582, 7.936, 11.865], [8.683, 5.002, 7.195], [8.967, 0.324, 11.503], [8.971, 3.716, 12.511], [1.807, 9.197, 15.971], [5.403, 3.307, 6.79], [3.148, 7.397, 7.994], [1.824, 9.548, 8.318], [3.17, 6.574, 6.589], [3.683, 3.306, 8.767], [4.172, 9.455, 9.384], [7.157, 7.576, 12.15], [4.195, 6.608, 15.453], [9.298, 6.866, 10.783], [3.776, 2.932, 10.343], [4.92, 6.899, 10.792], [0.199, 6.823, 6.339], [8.494, 9.266, 6.911], [4.538, 7.1, 5.86], [6.724, 8.22, 5.34], [4.341, 1.405, 10.556], [6.773, 7.159, 15.186], [7.877, 6.436, 6.974], [0.592, 8.653, 8.905], [2.302, 3.06, 11.024], [10.077, 9.801, 9.388], [9.036, 0.41, 9.912], [0.362, 6.915, 11.257], [5.495, 6.555, 14.413], [7.638, 0.006, 9.149], [8.02, 6.315, 11.59], [4.06, 0.718, 14.09], [3.407, 5.007, 6.84], [8.854, 4.558, 8.768], [2.595, 4.643, 13.085], [5.357, 8.448, 6.278], [8.612, 5.335, 12.779], [4.016, 9.436, 6.62], [1.34, 0.96, 13.594], [8.147, 7.855, 6.129], [7.968, 3.675, 6.509], [6.979, 1.038, 6.802], [7.304, 10.127, 7.622], [4.184, 10.29, 10.801], [5.454, 5.443, 10.28], [9.036, 2.753, 16.095], [4.506, 4.257, 7.756], [0.11, 7.644, 7.741], [5.345, 5.358, 8.67], [4.804, 7.522, 13.249], [3.329, 9.028, 8.068], [9.567, 7.525, 5.361], [6.842, 2.643, 7.137], [8.274, 3.351, 11.117], [6.481, 2.168, 15.571], [5.43, 9.5, 11.534], [8.014, 1.963, 15.075], [4.752, 4.125, 10.936], [2.292, 9.25, 14.356], [7.025, 5.494, 10.636], [1.533, 4.127, 11.989], [1.065, 5.461, 11.163], [2.945, 10.114, 11.876], [9.948, 4.148, 24.597], [2.9, 9.681, 19.098], [1.414, 8.178, 18.632], [9.946, 10.838, 23.072], [4.696, 9.72, 22.785], [3.058, 5.865, 20.959], [4.728, 7.376, 20.58], [4.695, 6.998, 22.585], [4.697, 4.469, 22.775], [6.444, 4.149, 24.595], [2.763, 2.997, 20.38], [8.196, 9.724, 22.779], [4.5, 1.786, 20.451], [6.446, 5.587, 23.066], [9.948, 6.954, 24.537], [9.944, 1.705, 24.549], [7.95, 3.373, 19.326], [1.195, 9.719, 22.78], [9.979, 5.821, 20.974], [0.577, 2.978, 18.632], [1.195, 8.246, 24.169], [7.888, 8.422, 18.699], [3.268, 4.651, 19.353], [8.197, 4.474, 22.783], [8.174, 0.568, 18.881], [4.797, 6.085, 18.996], [8.275, 5.89, 19.117], [6.486, 9.889, 19.051], [4.704, 1.748, 22.588], [8.196, 7.001, 22.583], [2.943, 9.394, 24.599], [6.409, 0.894, 20.824], [2.885, 8.374, 20.697], [3.075, 9.588, 16.903], [6.553, 4.814, 19.117], [1.196, 3.0, 24.174], [8.178, 7.333, 20.481], [4.695, 8.248, 24.172], [1.297, 10.977, 18.809], [9.974, 8.29, 20.436], [9.948, 5.585, 23.066], [2.946, 6.952, 24.541], [1.2, 6.996, 22.583], [9.944, 9.396, 24.596], [2.946, 10.833, 23.071], [1.285, 5.936, 17.07], [6.445, 6.955, 24.54], [6.446, 9.397, 24.598], [8.197, 1.753, 22.588], [1.07, 1.847, 20.346], [1.198, 4.466, 22.779], [9.957, 5.238, 17.247], [2.947, 4.146, 24.596], [2.947, 5.584, 23.066], [8.195, 8.251, 24.168], [4.698, 3.001, 24.17], [2.948, 1.704, 24.54], [8.357, 1.77, 20.48], [1.192, 1.746, 22.591], [6.437, 5.877, 20.941], [6.456, 8.522, 20.751], [6.446, 10.839, 23.073], [9.832, 4.514, 19.35], [9.965, 0.538, 20.877], [5.052, 3.493, 19.53], [8.196, 3.0, 24.174], [2.918, 11.012, 20.882], [9.968, 3.074, 20.821], [6.45, 1.706, 24.548], [0.47, 10.047, 16.284], [5.749, 5.023, 14.069], [1.186, 7.172, 20.461], [1.534, 5.101, 15.318], [2.982, 4.868, 17.42], [4.835, 0.727, 16.186], [9.916, 9.59, 18.63], [4.571, 0.662, 18.811], [5.559, 7.448, 17.134], [3.076, 2.198, 16.338], [2.244, 6.79, 13.933], [0.816, 1.972, 16.578], [8.551, 0.519, 14.674], [0.474, 7.562, 12.743], [3.776, 4.009, 15.203], [6.127, 9.646, 17.088], [8.231, 3.011, 13.749], [9.997, 10.057, 13.292], [1.258, 5.537, 19.189], [6.478, 5.208, 17.181], [4.691, 8.624, 18.954], [8.082, 4.977, 15.628], [1.416, 7.614, 15.941]]}, "run_times": ["melt and quench of 2 cells with the learned potential PET-MAD, 64 runs (164 atoms): 2,066 to 4,894 s each on 4 vCPUs (AMD EPYC, Intel Xeon).", "r²SCAN relaxation in VASP, 127 runs (164 atoms): 2,316 to 6,812 s each on 16 vCPUs (AMD EPYC, Intel Xeon).", "HSE06 single point in VASP, 4 runs (164 atoms): 1,960 to 2,099 s each on 16 vCPUs (AMD EPYC)."]}